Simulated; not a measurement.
{"formula": "Mn2Os(CN)6", "space_group": "P-31m", "property": "band gap and magnetic moments under pressure", "method": {"name": "r²SCAN, from cells of slightly less and more volume with the shape and atoms relaxed, at 0 K", "program": "dft", "known_error": "In our tests of r²SCAN on nine mostly stiff crystals without moments, the gap's dE/d ln V was on average 1.0 eV from the measured one and its dE/dP 7 meV per GPa, though a soft crystal's error per GPa can be many times that, and those tests say nothing of a magnet's slopes."}, "notes": ["The slopes leave out spin–orbit coupling, which can change them.", "The remaining notes are on the crystal's structure and ground state.", "r²SCAN can choose the wrong magnetic order, or give one to a crystal that really has none."], "caution": "The crystal's structure or ground state is in some doubt; see the notes after the results.", "structure": {"cell": {"a": 6.053, "c": 6.707}, "sites": [["Mn", "2c", "1/3", "2/3", 0], ["Os", "1b", 0, 0, 0.5], ["C", "6k", 0.2582, 0, 0.313], ["N", "6k", 0.3916, 0, 0.1856]], "relaxed_in": "r²SCAN", "starting_structure": "a calculated one from the Open Quantum Materials Database"}, "values": {"gap_slope_with_pressure_meV_per_GPa": -51.8, "gap_slope_with_log_volume_eV": 3.43, "least_direct_gap_slope_with_log_volume_eV": 3.74, "log_moment_slope_with_log_volume": 0.14, "hydrostatic_bulk_modulus_GPa": 66.2}, "ground_state": {"method": "r²SCAN", "program": "dft", "energy_above_hull_meV_per_atom": 130, "band_gap_eV": 2.93, "band_gap_with_spin_orbit_eV": 2.83, "magnetic_order": "antiferromagnetic"}, "notes_on_the_results": {"notes": ["With 2% less and more volume (steps of 0.02 in ln V), and the shape and atoms relaxed, in the same magnetic order, the pressure changes by +1.38 and −1.26 GPa, which is a bulk modulus of 66.2 GPa. Each 1% of volume changes a by 0.51% and c by −0.01%.", "The r²SCAN gap changes by −71 meV when squeezed and by +66 meV when stretched, so dE/d ln V is 3.43 eV and dE/dP is −51.8 meV per GPa.", "The least direct gap changes by −77 meV when squeezed and by +73 meV when stretched, so its dE/d ln V is 3.74 eV and its dE/dP is −56.5 meV per GPa.", "The integral of the spin density's size, which is 0.64 μB per atom, changes by −0.29% when squeezed and by +0.27% when stretched, so d ln m/d ln V is 0.14.", "The remaining notes are on the crystal's structure and ground state.", "Without a U, the gap in r²SCAN of a compound with moments on an open d shell can be several times too narrow."]}, "run_times": {"this_property": ["r²SCAN relaxation in a fixed cell, 5 runs (30 atoms, 108 k-points, spin-polarised): from 17 s (1 step) to 40 s (5 steps) on 16 vCPUs (AMD EPYC), summing to 2.4 min.", "r²SCAN single point with band energies, 3 runs (30 atoms, 108 k-points, bands at 30 k-points, spin-polarised): 19 to 21 s each on 16 vCPUs (AMD EPYC), summing to 61 s.", "Together these used 55 vCPU-minutes."]}}